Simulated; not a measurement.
{"formula": "Gd2HfO5", "space_group": "Cmcm", "property": "surface energy and band edges", "of": {"face": "(0 0 1)", "termination": "Gd, with O at 0.25 Å beneath it as cut"}, "method": {"name": "r²SCAN on a slab, with HSE06 for the band edges that are marked so", "program": "dft", "known_error": "Magnets with a gap are untested, and on ten faces of other crystals ionisation energies were on average 0.8 eV too low in r²SCAN and 0.4 eV off in HSE06, and up to 1.7 and 1.1 too low."}, "notes": ["The slab was started in the crystal's magnetic order, and no other was tried at the face.", "The band edges are the crystal's own, and leave out the face's states in the gap.", "The moments are sizes, for each element's outermost atoms, however deep those lie. Each is within a sphere whose radius is about 0.4 of its atom's shortest bond, so a change in that bond at the face changes the value by that alone.", "The cut breaks 17.0 Gd–O (2.29 to 2.42 Å) bonds per nm², for the two new faces together.", "The slab's atoms weren't shaken in DFT, so any distortion that orders the orbitals at the face may have been missed. In our tests with a U on six faces whose ions have a choice of orbitals, shaking lowered two surface energies, by 12 and 23%.", "The slab is bare and stoichiometric. A learned potential (PET-OMat, with Tb for Gd) chose its cut and starting positions, from which r²SCAN relaxed it, with its middle held. A reconstruction may have been missed.", "The values leave out spin–orbit coupling.", "The remaining notes are on the crystal's structure and ground state.", "The gap in r²SCAN is typically 20 to 30% too narrow, by our tests.", "r²SCAN can choose the wrong magnetic order, or give one to a crystal that really has none."], "caution": "Some of these results are doubtful; see the notes after them.", "structure": {"cell": {"a": 4.117, "b": 11.4, "c": 10.922}, "sites": [["Gd", "8f", 0, 0.1392, 0.0676], ["Hf", "4c", 0, 0.8252, 0.25], ["O", "4c", 0, 0.2706, 0.25], ["O", "8f", 0, 0.0491, 0.6195], ["O", "8f", 0, 0.288, 0.5901]], "relaxed_in": "r²SCAN", "starting_structure": "a calculated one from the Materials Project", "slab": {"atoms": 32, "thickness_A": 21.8, "surface_cell": {"a": 4.12, "b": 6.06, "gamma": 70.1}}}, "values": {"surface_energy_J_per_m2": 1.35, "ionisation_energy_eV": 4.06, "electron_affinity_eV": -0.19, "ionisation_energy_hse06_eV": 4.78, "electron_affinity_hse06_eV": -0.65, "gap_at_face_eV": 3.06, "empty_surface_states_below_conduction_bottom_eV": 1.18, "tensile_surface_stress_averaged_over_directions_N_per_m": 1.1, "outer_atoms_move_out_from_slab_middle_A": {"Gd": -0.22}, "moment_within_spheres_of_topmost_atoms_μB": {"Gd": 6.75}, "their_moment_within_spheres_in_the_crystal_μB": {"Gd": 6.83}}, "ground_state": {"method": "r²SCAN", "program": "dft", "energy_above_hull_meV_per_atom": 55, "magnetic_order": "antiferromagnetic"}, "notes_on_the_results": {"notes": ["The lowest of the face's empty states lies only 0.99 eV under the vacuum level, and so may reach well outside the face.", "The remaining notes are on the crystal's structure and ground state.", "Another structure of this formula, one from the Materials Project in space group Pnma, lies 6 meV per atom below the crystal."]}, "run_times": {"this_property": ["The learned potential PET-OMat, first guess at the structure, which DFT may not use (16 atoms): 10 s on 4 vCPUs (Intel Xeon).", "The learned potential PET-OMat, screening and relaxations of candidate slabs, 3 runs (at most 96 atoms): from 23 s (1 face) to 6.6 min (15 faces) on 16 vCPUs, summing to 7.7 min.", "r²SCAN relaxation in a fixed cell (48 atoms, 6 k-points, spin-polarised, cell with vacuum, 5 steps): 5.6 min on 4 vCPUs (Intel Xeon Platinum 8488C).", "r²SCAN relaxation in a fixed cell (80 atoms, 4 k-points, spin-polarised, cell with vacuum, 5 steps): 2.5 min on 16 vCPUs (AMD EPYC).", "r²SCAN single point, 3 runs (spin-polarised): from 41 s (16 atoms, 48 k-points) to 3.8 min (48 atoms, 8 k-points, cell with vacuum) on 4 vCPUs, summing to 5.1 min.", "r²SCAN single point (80 atoms, 4 k-points, spin-polarised, cell with vacuum): 5 s on one H100 GPU.", "r²SCAN relaxation in a fixed cell, 4 runs (spin-polarised, cell with vacuum): from 20 s (16 atoms, 16 k-points, 5 steps) to 5.2 min (128 atoms, 4 k-points, 7 steps) on 16 vCPUs (AMD EPYC), summing to 9.1 min.", "r²SCAN single point, 5 runs (spin-polarised, cell with vacuum): from 28 s (48 atoms, 4 k-points) to 2.7 min (128 atoms, 4 k-points) on 16 vCPUs (AMD EPYC), summing to 6.6 min.", "r²SCAN single point, 3 runs (16 atoms, spin-polarised): from 23 s (9 k-points, cell with vacuum) to 50 s (25 k-points, cell with vacuum) on 4 vCPUs (AMD EPYC), summing to 1.9 min.", "r²SCAN single point with band energies, 3 runs (spin-polarised, cell with vacuum): from 1.9 min (32 atoms, 25 k-points, bands at 32 k-points) to 10 min (128 atoms, 4 k-points, bands at 12 k-points) on 16 vCPUs (AMD EPYC), summing to 16 min.", "r²SCAN single point with band energies (16 atoms, 24 k-points, bands at 1 k-point, spin-polarised): 25 s on 4 vCPUs (AMD EPYC).", "HSE06 single point with band energies (16 atoms, 24 k-points, bands at 1 k-point, spin-polarised): 37 s on 16 vCPUs (AMD EPYC).", "HSE06 single point, 3 runs (spin-polarised, cell with vacuum): from 40 s (16 atoms, 9 k-points) to 9.8 min (80 atoms, 4 k-points) on 16 vCPUs (AMD EPYC), summing to 14 min.", "Together these used 16 vCPU-hours and 5 s of an H100.", "These runs were for 3 cuts of its faces together."]}}